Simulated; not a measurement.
{"formula": "ZnSiAs2", "space_group": "I-42d", "property": "point defect", "of": {"defect": "Cr on Zn's site"}, "method": {"name": "r²SCAN supercell at one k-point, searched from several starting structures in PBEsol, corrected for its size, and set against HSE06's band edges", "program": "VASP 6.6.1, with our DFT code for the band edges and the permittivity, and pydefect 0.10.1 for the correction", "known_error": "Twenty-nine levels of Ti to Cu, nearly all in tetrahedral semiconductors, were 0.2 eV from measured ones on average, but both in gaps of over 3.5 eV were 0.8 too high; formation energies were 0.5 eV off for Schottky and Frenkel pairs, nearly all in halides, and a like calculation of neutral oxygen vacancies was 0.8 eV off."}, "notes": ["Where Cr has a partly filled d or f shell, its levels are less sure, since r²SCAN misplaces such a shell.", "The remaining notes are on the crystal's structure and ground state.", "The gap in r²SCAN is typically 20 to 30% too narrow, by our tests."], "caution": "Some of these results are doubtful; see the notes after them.", "values": {"host_band_gap_eV": 1.77, "stable_charges": [1, 0, -1], "transition_levels": [{"charges": "+1/0", "above_valence_band_eV": 0.35, "below_conduction_band_eV": 1.42}, {"charges": "0/-1", "above_valence_band_eV": 1.06, "below_conduction_band_eV": 0.71}], "formation_energy_with_fermi_level_at_valence_band_top_eV": {"+2": 1.19, "+1": 0.73, "0": 1.08, "-1": 2.14}, "formation_energy_with_fermi_level_in_mid_gap_eV": 1.08, "growth_for_these_energies": {"favours_the_defect": "most", "chemical_potentials_from_elements_at_0_K_eV": {"Cr": -0.64, "Zn": -0.7}, "in_equilibrium_with": ["solid SiAs (structure by analogy)", "solid CrAs from the Materials Project"]}, "unpaired_electrons": {"+1": 3, "0": 4, "-1": 5}, "capture_of_a_carrier": {"charge_before": -1, "captures": "hole", "zero_phonon_line_eV": 1.06, "relaxation_energy_eV": 0.11, "mean_phonon_energy_meV": 27, "huang_rhys_factor": 4.1, "classical_barrier_to_nonradiative_capture_eV": 2.03, "emission_peak_if_radiative_eV": 0.95, "emission_width_at_300_K_eV": 0.19}}, "structure": {"cell": {"a": 5.606, "c": 10.926}, "sites": [["Zn", "4a", 0, 0, 0], ["Si", "4b", 0, 0, 0.5], ["As", "8d", 0.2628, 0.25, 0.125]], "relaxed_in": "r²SCAN", "starting_structure": "a calculated one from the Materials Project"}, "ground_state": {"method": "r²SCAN", "program": "our DFT code", "energy_above_hull_meV_per_atom": 0, "magnetic_order": "none"}, "notes_on_the_results": {"notes": ["Charges from +4 to −2 were calculated, in a supercell of 48 atoms whose images lie 10.4 Å apart. There, at one mean-value k-point, away from Γ, VASP relaxed 33 defect structures with PBEsol, and then, with r²SCAN, the best at each charge that the defect held. A relaxation stops, often at its first step in the second functional, once it is predicted to gain under 4 meV more in the first or 8 meV in the second, and that gain is counted. One that runs out of steps may have up to 50 meV left. The size correction (after Kumagai and Oba) uses a static permittivity of 12.6.", "Aligned by the mean electrostatic potential, HSE06's valence-band top lies 0.22 eV below r²SCAN's, and its conduction-band bottom 0.12 eV above r²SCAN's, whose gap is 1.43 eV with the supercell's settings. Unless it is said below, a deep level stays put while those edges move, so its depth changes by that edge's shift.", "At a charge of +1, with three unpaired electrons and 85% of the atoms' spin on one Cr, it has 4 As at 2.45 to 2.49 Å, where Zn had 4 As at 2.45 Å. At a charge of 0, with four unpaired electrons and 92% of the atoms' spin on one Cr, it has 4 As at 2.49 Å, where Zn had 4 As at 2.45 Å. At a charge of −1, with five unpaired electrons and 90% of the atoms' spin on one Cr, it has 4 As at 2.49 Å, where Zn had 4 As at 2.45 Å.", "At a charge of −1 the defect can capture a hole from the valence-band top, which frees 1.06 eV. The atoms then move, by 2.1 amu^½ Å in mass-weighted distance, and give 0.11 eV to phonons, so the emission peaks at 0.95 eV. Of that relaxation, 0.02 eV is the correction for the cell's size, mostly for the ions' polarisation beyond it. The motion and its forces are only those within the cell. By the forces that set off that motion, the phonons' mean energy is 27 meV, and so the Huang–Rhys factor is 4.1. That makes the band 0.13 eV wide at half its height in the cold, and 0.19 eV at 300 K. The two states' parabolas cross 2.0 eV up, which is the classical barrier to capture without light. Any error in HSE06's gap passes into these energies. Stiff modes rule the phonons' mean energy, so the Huang–Rhys factor is a lower bound. This isn't the light of a transition within Cr's own d or f shells, which wasn't calculated. In our tests in GaN, this method's emission peaks were 0.15 to 0.9 eV too low.", "With the Fermi level at the valence-band top, the formation energy is 4.36 eV at a charge of +4. By these runs that charge is never stable, and in a larger cell the defect may not keep it.", "At a charge of +2, where it isn't stable, the last carriers may be the band's own, which only so small a cell holds near the defect. Only the nearest neighbours are listed, so longer bonds may be left out."]}, "run_times": {"this_property": ["Our DFT code, r²SCAN single point (8 atoms, 75 k-points): 4 s on 4 vCPUs (AMD EPYC).", "Our DFT code, HSE06 single point with band energies (8 atoms, 5×5×5 k-mesh, bands at 3 k-points): 44 s on 16 vCPUs (AMD EPYC).", "Our DFT code, r²SCAN single point with band energies (8 atoms, 5×5×5 k-mesh, bands at 4 k-points): 4 s on 4 vCPUs (AMD EPYC).", "Our DFT code, r²SCAN DFPT Γ-point phonons, permittivity and Born charges with their ground state (8 atoms, 147 k-points, 9×9×9 k-mesh for the density and further k-points of its own for the field's response): 49 s on 16 vCPUs (AMD EPYC).", "pydefect, finite-size charge corrections, 33 runs: 1 to 3 s each on 4 vCPUs (AMD EPYC), summing to 68 s.", "Its runs, timed or not, include those on the perfect crystal, and any on an element, but not those behind its hull of competing phases."]}}